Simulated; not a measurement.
{"formula": "In", "space_group": "I4/mmm", "property": "dilute substitutional solute", "of": {"solute": "W"}, "method": {"name": "r²SCAN supercell, relaxed in a fixed cell and corrected for its strain", "program": "dft", "known_error": "In pure non-magnetic metals, plain r²SCAN missed 22 measured heats of solution by 0.13 eV on average and up to 0.5, 32 changes of volume by 0.6 Å³ and up to 3.8, with transition metals' the worst, and 18 bindings with a vacancy by 0.07 eV and up to 0.2, and all three heats at saturation were 0.3 to 0.7 eV too high."}, "notes": ["One atom of W took the place of one of In in a supercell of 48 atoms that repeats every 9.3 Å, and the atoms were relaxed in the fixed cell.", "No site between the atoms was calculated. Each relaxation kept its starting symmetry, so a lower form with less would have been missed. Zero-point motion and the entropy of vibrations are left out."], "structure": {"cell": {"a": 3.286, "c": 4.872}, "sites": [["In", "2a", 0, 0, 0]], "relaxed_in": "r²SCAN", "starting_structure": "a measured one from the Crystallography Open Database"}, "values": {"replaces": "In", "heat_of_solution_from_its_element_eV": 3.03, "heat_of_solution_at_saturation_eV": 3.03, "change_of_volume_Å3_per_solute_atom": -26.2, "strongest_binding_with_a_neighbouring_vacancy_eV": null}, "ground_state": {"method": "r²SCAN", "program": "dft", "energy_above_hull_meV_per_atom": 0, "magnetic_order": "none"}, "notes_on_the_results": {"notes": ["With a vacancy of In at 3.37 Å, a check fails. Of the 24 atoms over 5.7 Å away, it moves 18 by more than the 0.5 Å that is allowed. The largest such move is In's 1.94 Å, so the supercell may be too small for it, or the crystal unstable. With the atom put back, the supercell doesn't return to the crystal's state, but stays 0.57 eV above it. So any figure below for the binding energy is only as calculated, and doesn't count as a value.", "Its heat of solution is 3.03 eV, counted from bcc W (space group Im-3m). None of the compounds of W that were calculated would form first, so the heat at saturation is the same. The higher that is, the less dissolves.", "Relaxing moves the nearest atoms: 12 In by 0.20 Å inwards on average. By the cell's stress and the host's bulk modulus, each atom of W would shrink the crystal by 26.2 Å³, or 100% of a mean atom's volume. For the fixed cell's strain, 0.04 eV has been taken off its energy there. For so large a misfit, larger cells changed the heats by up to 0.2 eV in our tests. The W has next to no moment.", "Its binding energy with a vacancy of In at 3.37 Å is 1.22 eV, so they attract. There the W moves 0.23 Å away from the empty site. With other neighbours it is 0.59 eV for In at 3.29 Å. Each is counted from the solute and the vacancy in cells of their own, with every cell corrected for its strain."]}, "run_times": {"this_property": ["Choice of a supercell: 3 s on 16 vCPUs (Intel Xeon).", "r²SCAN single point, 3 runs (1 atom, 6,144 k-points): 31 to 36 s each on 4 vCPUs (AMD EPYC), summing to 1.7 min.", "r²SCAN single point, 9 runs: from 35 s (48 atoms, 18 k-points, spin-polarised) to 2.7 min (47 atoms, 128 k-points) on 16 vCPUs (AMD EPYC), summing to 13 min.", "r²SCAN relaxation in a fixed cell, 8 runs (18 k-points): from 26 s (47 atoms, 5 steps) to 4.2 min (47 atoms, 23 steps) on 16 vCPUs (AMD EPYC), summing to 14 min.", "Together these used 7.3 vCPU-hours.", "Its runs, timed or not, include those on the perfect crystal, but not any shared ones behind its elements' energies and its competing phases."]}}